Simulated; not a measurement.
{"formula": "Cs2RbBi", "space_group": "P6_3/mmc", "property": "band gap", "method": {"name": "HSE06, without phonons or spin–orbit coupling, but for the values that name the coupling", "program": "dft", "known_error": "In our tests on 27 semiconductors to which it gave under 1 eV, HSE06 missed the measured gap by 0.2 eV on average."}, "notes": ["The change that spin–orbit coupling makes to the gap is from HSE06 made self-consistent with it.", "The gap with the coupling is the one to compare with measurement.", "In our tests on 16 gaps under 4 eV, HSE06 with the coupling was 0.2 eV narrower than measured on average, and it can be 1 eV narrower in an ionic crystal."], "caution": "Some of these results are doubtful; see the notes after them.", "structure": {"cell": {"a": 6.466, "c": 11.914}, "sites": [["Cs", "4f", "1/3", "2/3", 0.5841], ["Rb", "2b", 0, 0, 0.25], ["Bi", "2c", "1/3", "2/3", 0.25]], "relaxed_in": "r²SCAN+rVV10", "starting_structure": "a calculated one, made by putting other elements into a structure from the Materials Project or the Crystallography Open Database and relaxing it with the learned potential PET-OMat"}, "values": {"band_gap_eV": 0.36, "gap_type": "indirect", "valence_top_at": "M", "conduction_bottom_at": "Γ", "least_direct_gap_eV": 0.58, "least_direct_gap_at": "Γ", "band_gap_with_spin_orbit_eV": 0.09, "gap_type_with_spin_orbit": "direct, or nearly so", "least_direct_gap_with_spin_orbit_eV": 0.09}, "ground_state": {"method": "r²SCAN+rVV10", "program": "dft", "energy_above_hull_meV_per_atom": 15, "band_gap_eV": 0.17, "band_gap_with_spin_orbit_eV": 0.0, "magnetic_order": "none"}, "notes_on_the_results": {"notes": ["In so narrow a gap the coupling may have inverted the bands, which this calculation doesn't check.", "The remaining notes are on the crystal's structure and ground state.", "Spin–orbit coupling takes the ground state's density of states at the Fermi level from 0.00 to 0.95 per eV per atom."]}, "run_times": {"this_property": ["HSE06 single point with band energies, 6 runs (8 atoms): from 10 s (18 k-points, bands at 3 k-points) to 43 s (75 k-points, bands at 5 k-points) on 16 vCPUs, summing to 2.3 min.", "HSE06+SOC single point (8 atoms, 32 k-points): 91 s on 16 vCPUs (AMD EPYC).", "HSE06+SOC single point with band energies, 2 runs (8 atoms, 32 k-points, bands at 3 k-points): 2.0 to 2.3 min each on 32 vCPUs (Intel Xeon).", "Together these used 3.3 vCPU-hours."]}}